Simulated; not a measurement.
{"step": "cyclo[C(CH2CH3)(SiCl2)CHCHCHCH]* → (EtCp)* + SiCl2*", "abbreviations": {"EtCp": "ethylcyclopentadienyl, C7H9"}, "face": "δ-Ni₂Si(100)", "about": "Part of a network of reactions for the thermal atomic layer deposition of Ni2Si on itself. The slab was cut from the crystal at rev-vdW-DF2's lattice (a = 5.016, b = 3.715, c = 7.040 Å), and is 6.9 Å thick, with its lowest 44% of atoms held and Ni outermost. In rev-vdW-DF2 it had the lowest surface energy, by only 1 to 3%, of 57 endings of 9 low-index faces that aren't polar, each in its smallest cell, at chemical potentials midway between those of the film's equilibria with its two neighbouring solids. In rev-vdW-DF2's tests of this slab with Cl, CO and an adatom, a finer k-mesh than the energies' moved an energy of adsorption by up to 0.007 eV (0.5%), a wider cell (where the site was the same) by 0.009 eV (0.7%), and more held layers by 0.07 eV (5.0%), where the percentages are of those energies' mean size. The film is taken to be this form of the crystal, though it may grow in another, or be amorphous.", "method": "Plane-wave PAW DFT in our DFT code. rev-vdW-DF2 made the structures and vibrations, from starts that learned potentials proposed, and r²SCAN+rVV10, optB88-vdW and RPBE are single points on those structures. optB88-vdW is close kin to rev-vdW-DF2, so their agreement shows little, and RPBE has no dispersion, so it binds large fragments too weakly. A star marks what is adsorbed. Each fragment is alone in its cell on a clean face, where a film that grows is crowded and rough. Energies are electronic, with no zero-point energy unless they say so. The slab is Ni72Si36, with its lowest 48 atoms held, in a cell of 1.57 nm² by 25 Å, with a dipole correction. Its k-mesh is 2×2 shifted for structures and 2×2 shifted for energies, which are extrapolated from a Gaussian smearing of 0.2 eV. Each energy had a search for lower electronic states. rev-vdW-DF2's also tested for a magnet, and the other methods have spin only where it found one. Wavenumbers are with the slab held still, so by the reduced mass the stretch of a bond to one of its atoms is too low, by up to about half where that atom is much the lighter. Reactants and products are each at their lowest found, and apart, from runs that aren't among those timed here. Atoms count as bonded within 1.22 times the sum of their covalent radii plus 0.1 Å, and hollows of different stacking aren't told apart.", "search": "The learned potential PET-MAD began 18 scans and 40 guesses with the bonds half made, and refined the lowest, which it also tried at 24 other places. Another learned potential climbed from 32 copies of the lowest tops. DFT tried 4 of the lowest paths, and a lower one may exist. Moves between sites and conformers are taken to be faster than the step. One calculator jumped between all these structures, which is the likely cause of any warning on its trajectory's energy.", "known_errors": ["Against 15 barriers of small molecules on Ru, Rh, Ir and NiAl, derived from measurements (three are those of functionals that match molecular beams, one of them RPBE), the mean absolute error was 0.41 eV (46% of the mean size) in rev-vdW-DF2, 0.50 (55%) in r²SCAN+rVV10, 0.35 (39%) in optB88-vdW and 0.16 (18%) in RPBE. On average rev-vdW-DF2 put the 7 from the gas 0.56 eV (77%) too low, the 5 splittings on the surface 0.29 eV (31%) too low and the 3 recombinations 0.28 eV (22%) too high. In rev-vdW-DF2, 29 differences between them of over 0.2 eV (0.87 on average) were 58% off, and 86% had the right sign. So rev-vdW-DF2 missed our pass mark (0.2 eV and 25%, with differences under 50% off and 85% right in sign). RPBE met it. Trends between faces are barely tested. No measured case had a halogen, a precursor or a large ligand, or was on Mo or a silicide.", "A random 162 steps were searched again on PET-MAD alone, about three times as hard and from another seed. In rev-vdW-DF2 its top was over 0.1 eV lower (about 14% of a typical barrier) in 24, and that much higher in 11. Only 10 of the lower ones were converged saddles that lead to the products, and those were at most 0.5 eV lower.", "As a test of the program alone, VASP made r²SCAN+rVV10 single points on the same structures for 1099 steps of smaller fragments without spin. Its barriers differed from our DFT code's by a mean 0.004 eV (0.6% of their mean size), and by at most 0.03."], "outcome": "The top is a saddle that was converged on DFT's forces, with a negative curvature along its mode. DFT relaxations from its two sides gave the structures before and after it. Those could stop at 0.05 eV/Å, so either may be a shelf and no true minimum.", "top_above_the_reactants_eV": {"rev-vdW-DF2": 1.32, "r²SCAN+rVV10": 1.48, "optB88-vdW": 1.22, "RPBE": 0.98, "range": "0.50 eV, 40% of their mean size (0.26 eV without RPBE)"}, "reaction_energy_eV": {"rev-vdW-DF2": -0.12, "r²SCAN+rVV10": -0.22, "optB88-vdW": -0.05, "RPBE": -0.15, "range": "0.17 eV, 126% of their mean size (0.17 eV without RPBE)", "signs": "agree"}, "rates": {"about": "By transition-state theory, at kT/h over the highest in free energy of the top and the two sides, with no tunnelling, diffusion or count of equivalent paths. Where two fragments meet, a constant is per site, and is to be multiplied by both coverages. The adsorbate's atoms vibrate harmonically on a rigid slab, with imaginary modes and those under 50 cm⁻¹ raised to that, which understates the entropy of what is loosely bound.", "°C": [200, 300, 400], "forward": {"rev-vdW-DF2_zero_point_change_to_the_top_eV": -0.06, "rev-vdW-DF2_prefactor_over_the_top_at_300_°C_per_s": "1.7e+14", "log10_rate_constant_per_s": {"rev-vdW-DF2": [0.7, 3.1, 4.8], "r²SCAN+rVV10": [-1.0, 1.8, 3.7], "optB88-vdW": [1.7, 4.0, 5.6], "RPBE": [4.3, 6.1, 7.4], "range": [5.3, 4.3, 3.7], "range_without_RPBE": [2.7, 2.2, 1.9]}}, "backward": {"rev-vdW-DF2_zero_point_change_to_the_top_eV": -0.01, "rev-vdW-DF2_prefactor_over_the_top_at_300_°C_per_s": "1.4e+13", "log10_rate_constant_per_s": {"rev-vdW-DF2": [-2.1, 0.6, 2.5], "r²SCAN+rVV10": [-4.8, -1.6, 0.6], "optB88-vdW": [-0.3, 2.1, 3.7], "RPBE": [1.2, 3.3, 4.8], "range": [6.0, 4.9, 4.2], "range_without_RPBE": [4.5, 3.7, 3.1]}}}, "in_rev-vdW-DF2": {"apart": {"cyclo[C(CH2CH3)(SiCl2)CHCHCHCH]*": "Si to 2 Ni and 1 Si; Cl to 1 Ni; C to 1 Ni (×4)", "(EtCp)*": "C to 1 Ni (×4)", "SiCl2*": "Si to 3 Ni; Cl to 1 Ni"}, "along_the_path": {"before": {"eV_against_the_top_on_the_structures_mesh": -1.32, "parting_C8–Si9_Å": 1.93, "bonded": "Si to 2 Ni and 1 Si; Cl to 1 Ni; C to 1 Ni (×4)"}, "top": {"eV_against_the_top_on_the_structures_mesh": 0.0, "parting_C8–Si9_Å": 3.06, "bonded": "Si to 2 Ni and 1 Si; Cl to 1 Ni; C to 1 Ni (×2)"}, "after": {"eV_against_the_top_on_the_structures_mesh": -0.96, "parting_C8–Si9_Å": 4.66, "bonded": "Si to 2 Ni and 1 Si; Cl to 2 Ni; C to 1 Ni (×3)"}}, "at_the_top": {"bonds_to_the_slab_Å": {"Si9–Ni(s)": [2.15, 2.48], "Si9–Si(s)": [2.93], "Cl11–Ni(s)": [2.31], "C14–Ni(s)": [2.08], "C16–Ni(s)": [2.11]}, "own_bonds_Å": {"C1–C5": 1.54, "C5–C8": 1.51, "Si9–Cl10": 2.09, "Si9–Cl11": 2.2, "C8–C12": 1.41, "C12–C14": 1.43, "C14–C16": 1.48, "C8–C18": 1.43, "C16–C18": 1.41}, "bader_charge_e": -0.15, "bader_charges_e": {"C1": 0.04, "C5": 0.06, "C8": -0.07, "Si9": 1.42, "Cl10": -0.72, "Cl11": -0.65, "C12": -0.05, "C14": -0.15, "C16": -0.16, "C18": -0.04}, "work_function_eV": {"clean": 4.96, "with_it": 4.62}, "d_band_centre_of_the_bonded_atoms_when_clean_eV": -1.49, "largest_move_of_a_slab_atom_Å": 0.39, "wavenumbers_cm-1": "68i 37 42 46 78 86 88 106 108 119 140 187 191 227 228 296 343 381 388 493 591 602 619 638 726 773 791 825 833 884 941 971 1009 1029 1041 1043 1200 1207 1253 1294 1306 1325 1357 1373 1430 1444 1448 1459 2942 2945 2984 3015 3018 3021 3041 3096 3120", "structure_Å": "C1 0.00 0.00 5.54; H2 -0.95 -0.49 5.79; H3 0.69 -0.14 6.38; H4 -0.19 1.08 5.43; C5 0.59 -0.58 4.24; H6 0.80 -1.65 4.40; H7 1.55 -0.09 4.03; C8 -0.36 -0.38 3.09; Si9 1.80 -1.93 1.58; Cl10 3.49 -2.12 2.80; Cl11 0.62 -3.61 2.38; C12 -0.50 0.82 2.37; H13 0.22 1.65 2.39; C14 -1.75 0.86 1.70; H15 -2.32 1.79 1.59; C16 -2.42 -0.43 2.01; H17 -3.51 -0.54 2.06; C18 -1.55 -1.15 2.85; H19 -1.77 -2.11 3.30; Si(s) 2.78 -3.33 -0.80; Ni(s) 1.84 -1.23 -0.45; Ni(s) 0.53 -3.44 0.07; Ni(s) -1.25 0.75 -0.32; Ni(s) -2.56 -1.38 0.13"}}, "notes": ["Whatever has over nine atoms other than H is in a wider cell than the rest. Each energy is taken against its own cell's clean slab."], "run_times": ["a search for a fragment's poses with the learned potential PET-MAD (127 atoms): 1,146 s on 16 vCPUs (Intel Xeon).", "a search for a step's saddles with the learned potential PET-MAD (127 atoms): 2,404 s on 16 vCPUs (AMD EPYC).", "rev-vdW-DF2 search for a saddle and its ends in our DFT code, with the learned potential PET-MAD choosing the steps, 2 runs (127 atoms): 2,050 to 3,157 s each on 16 vCPUs (AMD EPYC).", "rev-vdW-DF2 relaxation of a slab in our DFT code (108 atoms): 70 s on 16 vCPUs (AMD EPYC).", "rev-vdW-DF2 single point on a slab in our DFT code, with a search for lower electronic states, 3 runs (108 to 127 atoms): 65 to 739 s each on 16 vCPUs (AMD EPYC).", "r²SCAN+rVV10 single point on a slab in our DFT code, with a search for lower electronic states, 2 runs (108 to 127 atoms): 272 to 570 s each on 16 vCPUs (AMD EPYC, Intel Xeon).", "optB88-vdW single point on a slab in our DFT code, with a search for lower electronic states, 2 runs (108 to 127 atoms): 76 to 206 s each on 16 vCPUs (AMD EPYC, Intel Xeon).", "RPBE single point on a slab in our DFT code, with a search for lower electronic states, 2 runs (108 to 127 atoms): 43 to 70 s each on 16 vCPUs (AMD EPYC).", "searches for saddles and their ends with a learned potential, and not DFT (127 atoms): 21 s on one shared H100.", "rev-vdW-DF2 force constants of an adsorbate by finite differences in our DFT code, 4 runs (127 atoms): 917 to 3,301 s each on 16 vCPUs (AMD EPYC, Intel Xeon)."]}